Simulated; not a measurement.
{"formula": "SiP2", "space_group": "Pa-3", "property": "orbital make-up of the electronic states", "method": {"name": "r²SCAN, with Löwdin's projections of the states", "program": "our DFT code", "known_error": "In our tests on 61 crystals, our DFT code and VASP agreed within 0.05 eV on a centre and 1 point on a share nine times in ten, but another choice of orbitals often changes a share by 10 to 60% of itself, and typically moves a centre by 0.1 eV, or by 0.3 for an early metal's d and 0.7 for a metal's p."}, "notes": ["Our DFT code projects the states on free atoms' orbitals, made orthogonal by Löwdin's method, and our own script averages over energy, so counts and shares are approximate.", "A shell's centre is the mean energy of the middle 80% of its filled states, over all its element's atoms, and its marks are the means around their 10% and 90% points. Its count includes its share of the bonds, so a formally empty shell has one too.", "Energies are from the Fermi level, and states are counted down to −17 eV. A shell may have gaps between its marks, so its centre is a mean and needn't be a level. Weight in a distant band can pull a mark far out, and the centre too.", "Densities of states are of both spins, and are converged to about 5%, except beside narrow peaks and in dips. Those at the Fermi level are averaged over about 0.1 eV, so beside a steep edge they take in its tail.", "The rest of the states lies in shells that aren't named, such as most elements' outer s, or in no orbital, as between the atoms.", "The remaining notes are on the crystal's structure and ground state.", "A real form can lie above another if it is made at high pressure or temperature. DFT can also misrank two forms, as r²SCAN puts rutile above anatase, and hcp Co above bcc."], "caution": "The crystal's structure or ground state is in some doubt; see the notes after the results.", "values": {"filled_shells": {"Si 3p": {"electrons_per_atom": 2.5, "centre_eV": -6.1, "lower_mark_eV": null, "upper_mark_eV": -2.5}, "P 3p": {"electrons_per_atom": 3.6, "centre_eV": -4.34, "lower_mark_eV": -9.9, "upper_mark_eV": -1.2}}, "states_at_the_fermi_level_per_eV_per_atom": 0.12, "mean_states_per_eV_per_atom_in_ranges_from_the_fermi_level": {"−1.5 to 0 eV": 0.26, "−0.3 to 0 eV": 0.13, "0 to 0.3 eV": 0.078, "0 to 1.5 eV": 0.15}, "shares_at_the_fermi_level_percent": {"P 3p": 75, "Si 3p": 4, "the rest": 22}, "states_at_the_fermi_level_per_eV_per_atom_of_its_element": {"Si 3p": 0.013, "P 3p": 0.13}}, "structure": {"cell": {"a": 5.725}, "sites": [["Si", "4a", 0, 0, 0], ["P", "8c", 0.3914, 0.3914, 0.3914]], "relaxed_in": "r²SCAN", "starting_structure": "a measured one from the Crystallography Open Database"}, "ground_state": {"method": "r²SCAN", "program": "our DFT code", "energy_above_hull_meV_per_atom": 14, "magnetic_order": "none"}, "notes_on_the_results": {"notes": ["Part of Si 3p lies far down, among the s bands, which pull its lower mark down to −12.7 eV, so that isn't given as a value.", "Within 1.5 eV of the Fermi level the density of states, per eV and atom and averaged over about 0.1 eV, is highest (0.45) at the lower end of that range. Within 1.5 eV of the Fermi level it is lowest (0.060) at +0.25 eV.", "The remaining notes are on the crystal's structure and ground state.", "The crystal lies 14 meV per atom above another structure of this formula, one from the Materials Project in space group Pbam, whose strongest bonds, judged by their lengths, form layers."]}, "run_times": {"this_property": ["Our DFT code, r²SCAN single point with density of states (12 atoms, 6×6×6 k-mesh, 12×12×12 k-mesh for the density of states): 8 s on 16 vCPUs (AMD EPYC)."]}}